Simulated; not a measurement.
{"formula": "Mg4PdGa2", "space_group": "Cmmm", "property": "electric field gradients and quadrupole couplings", "method": {"name": "r²SCAN", "program": "our DFT code", "known_error": "In our tests on 74 crystals, 83 quadrupole couplings of various elements lay typically 10% from the measured ones, and within 25% four times in five, though small ones can be far off."}, "notes": ["The gradients are for atoms at rest. Vzz is the tensor's principal value of largest size. A coupling is the size of eQVzz/h, for the isotope's tabulated quadrupole moment Q (Stone, IAEA, INDC(NDS)-0833, 2021). A site's number counts its element's sites in the structure's order.", "The gradient at Pd is what is left of large parts that cancel. In our repeats of gradients over 0.3 × 10²¹ V/m² that passed our other checks, our DFT code's and VASP's sizes differed by over a quarter at 3 of 36 sites of Pd and 12 of 55 of Pt."], "caution": "Some of these results are doubtful; see the notes after them.", "values": {"sites": {"Mg1": {"Vzz_1e21_V_per_m2": 2.34, "asymmetry": 0.64, "isotope": "25Mg", "quadrupole_coupling_size_MHz": 11.3, "highest_NQR_line_MHz": 3.17}, "Mg2": {"Vzz_1e21_V_per_m2": 0.46, "asymmetry": 0.86, "isotope": "25Mg", "quadrupole_coupling_size_MHz": 2.21, "highest_NQR_line_MHz": 0.597}, "Pd": {"Vzz_1e21_V_per_m2": -1.2, "asymmetry": 0.52, "isotope": "105Pd", "quadrupole_coupling_size_MHz": 19.2, "highest_NQR_line_MHz": 5.5}, "Ga": {"Vzz_1e21_V_per_m2": 2.94, "asymmetry": 0.85, "Vzz_axis": "along a", "isotope": "69Ga", "quadrupole_coupling_size_MHz": 12.1, "highest_NQR_line_MHz": 6.77}}}, "structure": {"cell": {"a": 7.211, "b": 8.458, "c": 4.31}, "sites": [["Mg", "4e", 0.25, 0.25, 0], ["Mg", "4h", 0.2897, 0, 0.5], ["Pd", "2a", 0, 0, 0], ["Ga", "4j", 0, 0.2112, 0.5]], "relaxed_in": "r²SCAN", "starting_structure": "a calculated one from the Alexandria database"}, "ground_state": {"method": "r²SCAN", "program": "our DFT code", "energy_above_hull_meV_per_atom": 39, "magnetic_order": "none"}, "notes_on_the_results": {"notes": ["At Ga, a coarser mesh of k-points changes the gradient by 6%.", "By Löwdin's projections, Ga's p orbital along the axis of Vzz holds 1.06 electrons, and the two across it 1.14 each on average. These counts move charge from anions to cations, so they compare only between sites with like neighbours, and to about 0.03 electron. In our tests an imbalance of under 0.2 electron followed the gradient poorly.", "At Mg1, Mg2 and Pd, a coarser mesh of k-points may change the gradient by up to a quarter, or by 0.04 × 10²¹ V/m² where it is small.", "Where the asymmetry is near 1, Vzz's sign and axis say little."]}, "run_times": {"this_property": ["Our DFT code, r²SCAN single point with electric field gradients, 2 runs (7 atoms): 9 s (1,458 k-points) and 19 s (3,072 k-points) on 16 vCPUs (AMD EPYC).", "Our DFT code, r²SCAN single point (7 atoms, 686 k-points): 20 s on 4 vCPUs (AMD EPYC).", "Together these used 8.8 vCPU-minutes."]}}